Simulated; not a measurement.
{"formula": "GaV4N2S", "space_group": "P-6m2", "property": "electric field gradients and quadrupole couplings", "method": {"name": "r²SCAN", "program": "dft", "known_error": "In our tests on 74 crystals, none a known magnet or with a U, 83 quadrupole couplings lay typically 10% from the measured ones, but small ones can be far off, and in four salts with nearly degenerate d orbitals Fe's Mössbauer splittings were mostly 1.6 to 3 times too large."}, "notes": ["The gradients are for atoms at rest. Vzz is the tensor's principal value of largest size. A coupling is the size of eQVzz/h, for the isotope's tabulated quadrupole moment Q (Stone, IAEA, INDC(NDS)-0833, 2021). A site's number counts its element's sites in the structure's order.", "The gradients are those of the magnetic state, whose order, uneven filling of the orbitals or slight distortion can give a site a gradient or an asymmetry that the structure's symmetry forbids. Where it makes a site's atoms differ, the largest is given. An NQR line leaves out the hyperfine field of that order, which would split it.", "The remaining notes are on the crystal's structure and ground state.", "r²SCAN can give a metal moments that are too large, or that the real one lacks, and can choose the wrong order."], "caution": "Some of these results are doubtful; see the notes after them.", "structure": {"cell": {"a": 3.084, "c": 11.55}, "sites": [["Ga", "1a", 0, 0, 0], ["V", "2g", 0, 0, 0.3516], ["V", "2h", "1/3", "2/3", 0.1796], ["N", "2i", "2/3", "1/3", 0.2641], ["S", "1d", "1/3", "2/3", 0.5]], "relaxed_in": "r²SCAN", "starting_structure": "a calculated one from the Open Quantum Materials Database"}, "values": {"sites": {"Ga": {"Vzz_1e21_V_per_m2": -15.9, "asymmetry": 0.0, "Vzz_axis": "along c", "isotope": "69Ga", "quadrupole_coupling_size_MHz": 65.7, "highest_NQR_line_MHz": 32.9}, "V1": {"Vzz_1e21_V_per_m2": 0.72, "asymmetry": 0.0, "isotope": "51V", "quadrupole_coupling_size_MHz": 0.903, "highest_NQR_line_MHz": 0.194}, "V2": {"Vzz_1e21_V_per_m2": 0.5, "asymmetry": 0.0, "isotope": "51V", "quadrupole_coupling_size_MHz": 0.626, "highest_NQR_line_MHz": 0.134}, "N": {"Vzz_1e21_V_per_m2": 0.09, "asymmetry": 0.0, "isotope": "14N", "quadrupole_coupling_size_MHz": 0.044, "highest_NQR_line_MHz": 0.033}, "S": {"Vzz_1e21_V_per_m2": 3.82, "asymmetry": 0.0, "isotope": "33S", "quadrupole_coupling_size_MHz": 6.41, "highest_NQR_line_MHz": 3.21}}}, "ground_state": {"method": "r²SCAN", "program": "dft", "energy_above_hull_meV_per_atom": 135, "magnetic_order": "antiferromagnetic", "kind_of_order_is_decided_in_this_method": false}, "notes_on_the_results": {"notes": ["By Löwdin's projections, Ga's p orbital along the axis of Vzz holds 1.08 electrons, and the two across it 0.65 each on average. These counts move charge from anions to cations, so they compare only between sites with like neighbours, and to about 0.03 electron. In our tests such counts followed large changes of a gradient, but not always those of about 10%.", "At V1, V2, N and S, a coarser mesh of k-points may change the gradient by up to a quarter, or by 0.04 × 10²¹ V/m² where it is small.", "The remaining notes are on the crystal's structure and ground state.", "The magnetic order is undecided, since the lowest states are too close to rank with confidence."]}, "run_times": {"this_property": ["r²SCAN single point with electric field gradients, 2 runs (16 atoms, spin-polarised): 19 s (768 k-points) and 38 s (1,323 k-points) on 16 vCPUs (AMD EPYC).", "r²SCAN single point (16 atoms, 768 k-points, spin-polarised): 34 s on 16 vCPUs (AMD EPYC).", "Together these used 24 vCPU-minutes."]}}